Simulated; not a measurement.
{"formula": "ScTiRh4Al2", "space_group": "P4/mmm", "property": "relaxed structure and formation energy", "method": {"name": "r²SCAN", "program": "dft", "known_error": "On alloys and other crystals with few anions or none in our tests, it missed measured formation enthalpies by 0.05 eV per atom and volumes by 1.5% on average. Its competing phases and elements may have used any of our builds. Put on one zero, their energies agreed within 0.13 meV per atom in nine of ten, but about one magnetic run in fifty ended in another state."}, "notes": ["A learned potential took the relaxation's first steps, and DFT finished it. No distortion of lower symmetry was looked for, except any that an order of spins or orbitals brings, so the crystal may be unstable against one.", "The hull is built from a list of measured and predicted phases of these elements, in the same method. Most of those were relaxed by a learned potential and then loosely by DFT, which in a few left the potential's cell as it was.", "In our tests the cohesive energies of 22 transition metals missed by 0.4 eV per atom on average, and a compound carries its elements' errors in proportion.", "The states at the Fermi level are averaged over about 0.1 eV.", "A label such as Al1 counts that element's sites, in the structure's order.", "The formation energy is relative to hcp Sc (ferromagnetic in r²SCAN, unlike the real metal; the moments lower that metal by about 40 meV per Sc atom), ω-Ti (lower in r²SCAN than its usual form), fcc Rh and fcc Al.", "Our list of phases has no other structure of this formula, so none was compared."], "structure": {"cell": {"a": 4.329, "c": 6.141}, "sites": [["Sc", "1a", 0, 0, 0], ["Ti", "1d", 0.5, 0.5, 0.5], ["Rh", "4i", 0, 0.5, 0.2583], ["Al", "1b", 0, 0, 0.5], ["Al", "1c", 0.5, 0.5, 0]], "relaxed_in": "r²SCAN", "before_relaxation": {"source": "a guess, made by putting other elements into another crystal's structure, and relaxing or resizing it with learned potentials", "space_group": "P4/mmm", "cell": {"a": 4.33, "c": 6.163}, "sites": [["Sc", "1a", 0, 0, 0], ["Ti", "1d", 0.5, 0.5, 0.5], ["Rh", "4i", 0, 0.5, 0.259], ["Al", "1b", 0, 0, 0.5], ["Al", "1c", 0.5, 0.5, 0]]}}, "values": {"formation_energy_eV_per_atom": -1.12, "energy_above_hull_meV_per_atom": 0, "cohesive_energy_eV_per_atom": 5.83, "band_gap_eV": 0.0, "states_at_fermi_level_per_eV_per_atom": 0.48, "unenhanced_sommerfeld_coefficient_mJ_per_K2_per_mol_of_atoms": 1.12, "density_g_per_cm3": 8.06, "volume_Å3_per_atom": 14.39, "magnetic_order": "none", "dimensions_of_bonding": 3, "is_polar": false, "nearest_neighbours_Å": {"Rh–Al": 2.62, "Ti–Rh": 2.62, "Sc–Rh": 2.68}, "neighbours": {"Sc": "8 Rh at 2.68 Å and 6 Al (4 at 3.06 and 2 at 3.07 Å)", "Ti": "8 Rh at 2.62 Å and 6 Al (4 at 3.06 and 2 at 3.07 Å)", "Rh": "2 Ti at 2.62 Å, 4 Al (2 at 2.62 and 2 at 2.68 Å), 2 Sc at 2.68 Å and 5 Rh (1 at 2.97 and 4 at 3.06 Å)", "Al1": "8 Rh at 2.62 Å, 4 Ti at 3.06 Å and 2 Sc at 3.07 Å", "Al2": "8 Rh at 2.68 Å, 4 Sc at 3.06 Å and 2 Ti at 3.07 Å"}, "lowest_mixture_of_other_formulas": [{"formula": "ScRh2Al", "space_group": "Fm-3m", "share_of_atoms": 0.5, "formation_energy_eV_per_atom": -1.161, "structure_is_from": "the Materials Project"}, {"formula": "Rh2TiAl", "space_group": "I4/mmm", "share_of_atoms": 0.5, "formation_energy_eV_per_atom": -1.077, "structure_is_from": "OQMD"}], "energy_above_that_mixture_meV_per_atom": -1}, "notes_on_the_results": {"notes": ["The relaxed crystal is itself among the listed phases, one built by analogy with a form of ScTiNi₄Al₂.", "No lower state came from starting with parallel spins."]}, "run_times": {"relaxation_and_ground_state": ["The learned potential PET-MAD, first guess at the structure, which DFT may not use (8 atoms): 9 s on 4 vCPUs (AMD EPYC).", "r²SCAN single point, 5 runs (8 atoms): from 6 s (256 k-points, light settings) to 14 s (768 k-points) on 4 vCPUs (AMD EPYC), summing to 52 s.", "r²SCAN relaxation (8 atoms, 360 k-points, 6 steps): 17 s on 4 vCPUs (AMD EPYC).", "r²SCAN relaxation (8 atoms, 768 k-points, 4 steps): 8 s on 16 vCPUs (AMD EPYC).", "r²SCAN single point with band energies (8 atoms, 392 k-points, bands at 186 k-points): 17 s on 4 vCPUs (AMD EPYC).", "Together these used 8.5 vCPU-minutes."]}}